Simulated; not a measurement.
{"property": "binding energies and charge levels of a defect pair", "host": "β-Ga₂O₃", "formula": "Ga2O3", "space_group": "C2/m", "defect": "Al on a site of Ga next to Ti on a site of Ga", "symbol": "Al_Ga–Ti_Ga", "method": "The defects' values and the gaps are calculated by DFT, and not measured. The main ones are the hybrid HSE06's, with PBE0's and r²SCAN's beside them where those were obtained. The program is the DFT code, a plane-wave PAW code, at 420 eV, with one mean-value k-point in each supercell. In every functional the cell is held at r²SCAN's lattice, and the host's sites and the distances between them are r²SCAN's. At each charge r²SCAN relaxed many starts in the small cell (sites, bonds made or broken, spins and random moves), and the best of those in the main cell. HSE06 then relaxed the best few at the charges that might be stable, with further starts where a carrier might settle on one atom. PBE0, whose gap is wider, relaxed HSE06's lowest states again. Charged cells have Kumagai and Oba's correction (Phys. Rev. B 89, 195205), by our own code, with the static permittivity. Band edges are the perfect crystal's in the same functional, a hybrid's from a coarse mesh plus r²SCAN's change to a fine one, and they aren't shifted to the measured gap. As a check of the size, r²SCAN's lowest structures were relaxed again in the large cell. There is no spin–orbit coupling, dispersion term or vibrational energy. Each run's spin is collinear and fixed. Open shells with no net spin were tried only on dangling bonds in a covalent crystal, or where some moments had turned over by themselves. Holes on separate anions were mostly tried only with parallel spins, so their net spin is undecided.", "known_error": "Against 60 measured levels of pairs, most of them in Si and none a deep one in an oxide, this method's HSE06 missed by 0.09 eV on average and by at most 0.42, so close levels or spins may be in the wrong order, and 14 of the 60 came out metastable or at or beyond a band's edge. Against 18 measured binding energies HSE06 missed by 0.21 eV on average and by at most 0.74, nearly always binding too strongly. Other functionals' values weren't checked against measurements. Levels in wide-gap oxides and nitrides are probably less sure, since they move with the share of exact exchange. The large cell moved about 95% of r²SCAN's levels and bindings by 0.09 eV or less, though it tends to move a layered host's further. Searching 61 defects again, with three times the random moves, found a lower state in HSE06 for 5 of them, by 0.2 to 0.5 eV, and at 7 of 183 stable charges.", "definitions": "The two parts are nearest neighbours of their kinds of site, and an interstitial lies beside its partner or on an atom beside it. A binding energy is the separate parts' energy less the pair's, so it's positive where they attract. At a fixed charge the parts share it in the cheapest way that their counted states allow, which may leave a hole (h⁺) or an electron (e⁻) to the crystal. At a given Fermi level each has its own stable charge, and electrons come and go at that level. A neutral defect is the lowest of its neutral state and its charged ones with their carriers given to the crystal, at the band's edge or self-trapped. Each charge has the lowest sites, shape and spin that were found for it, so a level may join states on unlike sites. Levels are thermodynamic. Stable charges, structures and unlabelled values are HSE06's. A level at or just beyond an edge is of a localised state, and may lie inside the real gap, above all where HSE06's is too narrow. Another functional's values are for the same charges, from its own valence band, and may lie outside its own gap. They're left out where no such state was obtained in it, or its lowest isn't counted. A state isn't counted if a carrier has over 30% of its weight spread on the far half of the atoms, so shallow, hydrogen-like levels are missing, and such a donor or acceptor shows as charged across the gap. Nor is one in which the host breaks down at an extreme charge, by joining its anions with more holes than the parts bring or by further atoms leaving their sites, though most that have a milder charge's shape do count, as do most pairs with v_O at +2. Such states weren't searched in full. A state's energy is its cell's less the perfect cell's, with its electrons exchanged at the valence band's top and no reservoir for its atoms. Its nearest atoms are in Å from its middle. An atom's moment is the spin in its share of the cell, which can be a neighbour's dangling bond's. A small v is a vacancy.", "band_gap_eV": {"HSE06": 4.18, "PBE0": 4.9, "r2SCAN": 3.03}, "binding_energies": {"at_fixed_charge": [{"reaction": "Al_Ga(0) + Ti_Ga(+1) → Al_Ga–Ti_Ga(+1)", "binding_eV": {"HSE06": 0.01, "PBE0": 0.01, "r2SCAN": 0.01, "r2SCAN_in_the_large_cell": 0.01}}, {"reaction": "Al_Ga(0) + Ti_Ga(0) → Al_Ga–Ti_Ga(0)", "binding_eV": {"HSE06": 0.03, "PBE0": 0.03, "r2SCAN": 0.03, "r2SCAN_in_the_large_cell": 0.03}}], "by_fermi_level_in_HSE06": [{"fermi_level": "the host's own trapped hole's", "reaction": "Al_Ga(0) + Ti_Ga(+1) → Al_Ga–Ti_Ga(+1)", "binding_eV": {"HSE06": 0.01}}, {"fermi_level": "mid-gap", "reaction": "Al_Ga(0) + Ti_Ga(+1) → Al_Ga–Ti_Ga(+1)", "binding_eV": {"HSE06": 0.01}}, {"fermi_level": "the conduction band's bottom", "reaction": "Al_Ga(0) + Ti_Ga(0) → Al_Ga–Ti_Ga(0)", "binding_eV": {"HSE06": 0.03}}], "between_neutral_defects_in_HSE06": {"binding_eV": {"HSE06": 0.03}, "with_their_carriers_in_the_crystal": []}}, "stable_charges_in_HSE06": [1, 0], "charge_transition_levels": [{"transition": "(+1/0)", "above_valence_band_eV": {"HSE06": 3.5, "PBE0": 3.88, "r2SCAN": 2.97, "r2SCAN_in_the_large_cell": 2.97}, "below_conduction_band_in_HSE06_eV": 0.69}], "parts_alone": {"Al_Ga": {"stable_charges_in_HSE06": [0], "charge_transition_levels": []}, "Ti_Ga": {"stable_charges_in_HSE06": [1, 0], "charge_transition_levels": [{"transition": "(+1/0)", "above_valence_band_eV": {"HSE06": 3.52, "PBE0": 3.9, "r2SCAN": 2.99, "r2SCAN_in_the_large_cell": 2.99}, "below_conduction_band_in_HSE06_eV": 0.66}]}}, "states": [{"method": "HSE06", "charge": 1, "stable_for_fermi_levels_eV": [0.0, 3.5], "net_spin_μB": 0, "structure": "One Al lies on a 6-fold site of Ga, with 6 O at 1.87 to 2.02 Å. One Ti lies on a 6-fold site of Ga, with 6 O at 1.87 to 2.11 Å. Those two atoms are 3.06 Å apart.", "energy_eV": {"HSE06": 4520.788}, "of_which_Kumagai_Oba_correction_eV": 0.139, "nearest_atoms": ["Al -0.01 1.53 0.06", "Ti 0.01 -1.53 -0.06", "O 0.31 -3.00 -1.16", "O 0.32 2.94 -1.11", "O 0.29 -0.01 -1.13", "O -1.85 1.48 -0.30", "O -1.89 -1.54 -0.32", "O 1.83 1.47 0.65", "O -0.17 2.95 1.40", "O 1.88 -1.53 0.64", "O -0.17 0.00 1.38", "O -0.16 -3.03 1.40"], "next_state_found": {"method": "HSE06", "higher_by_eV": {"HSE06": 0.11}, "net_spin_μB": 0, "structure": "One Al lies on a 4-fold site of Ga, with 4 O at 1.76 to 1.81 Å. One Ti lies on a 6-fold site of Ga, with 6 O at 1.87 to 2.09 Å. Those two atoms are 3.30 Å apart."}}, {"method": "HSE06", "charge": 0, "stable_for_fermi_levels_eV": [3.5, 4.18], "net_spin_μB": 1, "structure": "One Ti lies on a 6-fold site of Ga, with 6 O at 1.96 to 2.15 Å. One Al lies on a 6-fold site of Ga, with 6 O at 1.87 to 2.00 Å. Those two atoms are 3.04 Å apart. Its largest moments, in μB, are 0.90 on Ti.", "energy_eV": {"HSE06": 4524.285}, "of_which_Kumagai_Oba_correction_eV": 0, "nearest_atoms": ["Ti 0.00 -1.52 -0.02", "Al 0.00 1.52 0.02", "O 0.33 0.10 -1.16", "O 0.32 2.97 -1.14", "O -1.86 1.50 -0.32", "O -1.94 -1.54 -0.34", "O 1.86 1.51 0.65", "O -0.16 0.09 1.38", "O -0.16 2.98 1.37", "O 0.36 -3.11 -1.19", "O 1.92 -1.53 0.68", "O -0.15 -3.12 1.41"], "next_state_found": {"method": "HSE06", "higher_by_eV": {"HSE06": 0.14}, "net_spin_μB": 1, "structure": "One Ti lies on a 6-fold site of Ga, with 6 O at 1.96 to 2.14 Å. One Al lies on a 4-fold site of Ga, with 4 O at 1.76 to 1.80 Å. Those two atoms are 3.30 Å apart. Its largest moments, in μB, are 0.89 on Ti."}}], "search": {"charges_tried": [-1, 0, 1, 2, 3], "r2SCAN_relaxations_in_the_small_cell": 281, "r2SCAN_relaxations_in_the_main_cell": 13, "HSE06_relaxations": 10}, "host_crystal": {"lattice": "relaxed in r²SCAN", "primitive_cell_Å": ["0.0000 3.0389 0.0000", "-1.3883 0.0000 5.6397", "6.1273 -1.5195 0.0024"], "atoms_Å": ["Ga 0.7000 0.0000 1.6630", "Ga 4.0390 1.5195 3.9792", "Ga 3.9246 0.0000 1.0480", "Ga 0.8144 1.5195 4.5941", "O 1.1667 0.0000 3.4363", "O 3.5723 1.5195 2.2059", "O 2.0360 0.0000 0.3591", "O 2.7030 1.5195 5.2830", "O 5.0319 0.0000 4.2674", "O -0.2929 1.5195 1.3748"], "static_permittivity_in_r2SCAN_xx_yy_zz": [10.2, 10.4, 12.2], "supercells": {"small": {"atoms": 80, "nearest_image_Å": 9.5}, "main": {"atoms": 170, "nearest_image_Å": 12.6, "matrix": [[-2, -2, -1], [-4, 1, 0], [1, -1, -2]], "k_point": [0.23, -0.188, -0.083]}, "large": {"atoms": 340, "nearest_image_Å": 16.3}}}, "notes_on_the_results": {"notes_with_values_in_HSE06_unless_they_name_another_method": ["In HSE06 the host traps a hole by itself, 0.24 eV from the band's edge, so a further one that a defect holds no more than 0.05 eV deeper isn't counted."]}, "run_times": ["search of many r²SCAN relaxations, four at a time, in the small cell, 8 runs (80 atoms): 776 to 1,518 s each on 16 vCPUs (AMD EPYC, Intel Xeon).", "r²SCAN relaxation, in the main cell, 14 runs: 52 to 207 s each on 8 vCPUs (AMD EPYC, Intel Xeon).", "HSE06 band edges, in the primitive cell (10 atoms): 16 s on 32 vCPUs (AMD EPYC).", "r²SCAN band edges, in the primitive cell, 2 runs (10 atoms): 4 to 44 s each on 32 vCPUs (AMD EPYC).", "HSE06 relaxation, in the main cell, 11 runs: 6 to 19 s each on one H100.", "r²SCAN relaxation, in the large cell: 58 s on 32 vCPUs (AMD EPYC).", "r²SCAN relaxation, in the large cell, 2 runs: 6 to 9 s each on one H100.", "PBE0 relaxation, in the main cell, 4 runs: 6 to 11 s each on one H100.", "PBE0 band edges, in the primitive cell (10 atoms): 13 s on 32 vCPUs (AMD EPYC)."]}